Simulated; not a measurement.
{"formula": "Bi2S3", "space_group": "Pnma", "property": "the optical frequencies, with the atoms that move in each", "method": {"name": "lattice dynamics at Γ, starting from the crystal as relaxed in revTPSS", "program": "VASP 6.6.1", "run_in": "revTPSS", "as_run": ["VASP calculated the vibrations at Γ from displacements in revTPSS, for the relaxed crystal."], "in_general": "The harmonic frequencies at the zone centre of the primitive cell are calculated in the ground state's own method and magnetic order, for a metal or an insulator. They leave out the longitudinal shift, anharmonicity and the rest of the zone, so they can't show that a crystal is stable. Against 15 or more crystals' measurements, r²SCAN's and HSE06's highest frequency was typically 2 or 3% off, more if soft. Our DFT code gives the force constants, or VASP the forces on displaced atoms, from which our own scripts take them. The scripts impose the crystal's symmetry and the acoustic sum rule, and find the modes."}, "notes": ["VASP calculated the vibrations at Γ from displacements in revTPSS, for the relaxed crystal."], "values": {"lowest_optical_vibration_at_Γ_in_cm⁻¹": 24, "highest_vibration_at_Γ_without_the_longitudinal_shift_in_cm⁻¹": 293}, "structure": {"cell": {"a": 11.332, "b": 3.988, "c": 11.072}, "sites": [["Bi", "4c", 0.0115, 0.25, 0.1754], ["Bi", "4c", 0.3364, 0.25, 0.9686], ["S", "4c", 0.0482, 0.25, 0.6287], ["S", "4c", 0.216, 0.25, 0.306], ["S", "4c", 0.3772, 0.25, 0.5569]], "relaxed_in": "revTPSS", "starting_structure": "a measured one from the Crystallography Open Database"}, "notes_on_the_results": {"notes": ["Optical vibrations at Γ in cm⁻¹, each with the element that has the largest share of its kinetic energy: 24 (87% Bi), 28 (92% Bi), 32 (93% Bi), 33 (98% Bi), 36 (97% Bi), 40 (96% Bi), 43 (91% Bi), 45 (95% Bi), 47 (95% Bi), 50 (96% Bi), 51 (96% Bi), 55 (94% Bi), 55 (82% Bi), 60 (87% Bi), 70 (91% Bi), 78 (84% Bi), 81 (81% Bi), 82 (87% Bi), 85 (94% Bi), 96 (93% Bi), 104 (90% Bi), 107 (81% S), 115 (74% S), 122 (87% S), 134 (89% S), 168 (98% S), 174 (98% S), 177 (96% S), 179 (98% S), 182 (90% S), 183 (81% S), 189 (95% S), 190 (95% S), 191 (96% S), 196 (96% S), 197 (96% S), 202 (96% S), 209 (99% S), 210 (99% S), 212 (94% S), 214 (89% S), 214 (96% S), 221 (99% S), 223 (99% S), 231 (98% S), 233 (95% S), 233 (94% S), 235 (92% S), 251 (96% S), 255 (96% S), 260 (92% S), 261 (96% S), 268 (89% S), 269 (95% S), 277 (94% S), 277 (93% S), 293 (91% S). In a polar crystal these are the transverse frequencies.", "Each element's frequency in cm⁻¹, if one of its atoms moved in every primitive cell, all in step, with the other atoms held, as a root mean square over sites and directions: Bi 84 and S 209. That leaves out the forces between an atom and its own copies, the nearest 4.0 Å away, so an atom that moved alone could be far faster. The root mean square of all the frequencies at Γ, with the three acoustic ones as zero, is 170 cm⁻¹."]}, "run_times": {"this_calculation": ["VASP, revTPSS forces in one displaced cell for Γ phonons, 40 runs (20 atoms): from 4.3 min (60 k-points) to 56 min (216 k-points) on 16 vCPUs, summing to 11 h."]}}